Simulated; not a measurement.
{"title": "H(g) + CH₃* → CH₄(g), at a surface Si atom on otherwise H-covered 4H-SiC(0001)", "sort": "abstraction by a radical", "process": "epitaxy on 4H-SiC from the vapour, or its doping, pretreatment or contamination", "equation": "H(g) + CH₃* → CH₄(g)", "surface": "H-covered 4H-SiC(0001): the face that ends in Si. Each dangling bond bears H, except at the reacting site. The site is two neighbouring top atoms (Si and Si), of which the first bears CH₃ and the second H. The step takes place at the first of those two atoms. In the equation, * marks a group on the surface.", "molecules": ["atomic hydrogen"], "series": [{"series": "abstraction by a radical, as the reaction changes (crystal: 4H-SiC; face: (0001); cover of the other sites: H; other atom's group: H; at a surface Si atom)", "what_changes": "the reaction", "here": "H(g) + CH₃* → CH₄(g)"}, {"series": "abstraction by a radical, as the face changes (reaction: H(g) + CH₃* → CH₄(g); crystal: 4H-SiC; cover of the other sites: H; other atom's group: H)", "what_changes": "the face", "here": "(0001), at a surface Si atom"}], "method": {"slab": "The slab has 8 atomic layers, and was built at the bulk's r²SCAN+rVV10 lattice constants. Its lowest two layers are held, as is the underside's ending of H. The top's reconstruction and cover were chosen, and weren't tested against others. For this record DFT relaxed all but the 36 held atoms of the slab's 123 (Si₄₈C₄₉H₂₆), in a periodic cell of 10.65 by 10.65 Å at 120° (0.98 nm²) that is 27.5 Å high.", "dft": "Plane-wave PAW DFT in our DFT code, with a cutoff of 510 eV (around which the plane waves fade out), a 2×2 mesh of k-points shifted from Γ by 0.5 and 0.5 of a step, Gaussian smearing of 0.02 eV and a dipole correction. Each gas is one molecule in a box, at the same cutoff. Structures were converged on r²SCAN+rVV10's own forces, to 0.03 eV/Å unless a doubt says otherwise, by our optimiser, in which a learned potential only chooses the next point. Each energy is then a single point with a search for lower electronic states, magnetic ones included. The values in HSE06-D3(BJ), rev-vdW-DF2 and RPBE are such single points on r²SCAN+rVV10's structures, and not those methods' own minima or saddles. RPBE has no dispersion term, so can put a state that dispersion binds, as it does a large adsorbed molecule, far too high.", "search": "Paths were searched with the potential PET-MAD (PET-MAD-S 1.6, learned from r²SCAN without spin), with D3(BJ) added. From 1 choice of reacting atoms it relaxed 109 poses with the bonds half made, tried to climb from 2 of them to saddles, and drove the bonds from 10 other starts, and found 12 paths, repeats included. One of the lowest paths was then tried in DFT. Each saddle has a negative curvature in DFT, and was followed down on both sides. A lower path, or another reaction altogether, may exist. Any barrier between the gas and the path's start wasn't searched for in DFT.", "clusters": "A value “on a cluster” is the slab's in HSE06-D3(BJ), plus the named method's less HSE06-D3(BJ)'s on C4H13Si, which is cut from each structure around the reacting atoms, with H on its 9 cut bonds. A gas is its own cluster. Those runs are our DFT code's, all-electron and scalar-relativistic, with the functionals in x2c-TZVPPall with added diffuse functions, and with no counterpoise correction. CCSD(T) is on restricted Hartree–Fock orbitals, with a frozen core and frozen natural orbitals, in x2c-TZVPPall, and MP2 adds the step to x2c-QZVPPall with diffuse functions, without extrapolating. Whatever the cluster leaves out, such as most of a molecule's binding by dispersion, stays the hybrid's. As a test of the cut, the change from r²SCAN+rVV10 to HSE06-D3(BJ) in the barrier differs by 0.02 eV between cluster and slab, or 2% of that value.", "zero_point_terms": "They are harmonic, from the vibrations of 9 atoms at and around the reacting bonds, with all the others held. Each is for r²SCAN+rVV10's own states, and needn't suit a method whose value is between others.", "warnings": "The optimiser's points go through the program's interface for dynamics, which can warn of a trajectory's energy whenever the search jumps to an unrelated structure. A real change of electronic state at a given structure shows against its single point, and is then listed as a doubt."}, "known_errors": ["This sort of step missed our check against measurements. Against 3 measured activation energies for an H atom to take hydrogen from silicon or diamond, with zero-point terms added and the lowest of our mechanisms for each, r²SCAN+rVV10 was off by 0.15 eV on average (131% of their mean size), and too low in each. Most of that error is diamond's, as silicon has almost no barrier.", "In 94 random steps of this kind, a second search with two to four times the tries found a path more than 0.1 eV lower, or one with no barrier, in 6, where barriers averaged 1.0 eV. Six slower ones hadn't ended, and neither search can find a mechanism that wasn't among its routes.", "On our structures, mostly of non-metals, VASP's single points repeated 133 of r²SCAN+rVV10's barriers to 0.008 eV on average (1% of their mean size), and 159 reaction energies to 0.012 eV (1%). A finer k-mesh moved such values by under 0.01 eV on average (under 1%), and by 0.17 eV at most.", "Energies are electronic ones, extrapolated to no smearing, with no zero-point, thermal or entropy terms and no spin–orbit coupling. They hold for this slab and coverage, and the slab's size wasn't varied for this case."], "reacting_bonds": {"site_and_mechanism": "the radical bonds to the C atom", "bonds_to_form": ["H124–C120"], "bonds_to_break": ["Si5–C120"]}, "outcome": "One saddle was found on the path.", "values": [{"quantity": "barrier", "definition": "The energy of the saddle less that of the path's start.", "eV": {"r²SCAN+rVV10": 0.85, "CCSD(T) on a cluster": 1.18, "HSE06-D3(BJ)": 0.98, "rev-vdW-DF2": 0.7, "RPBE": 0.78, "ωB97M-V on a cluster": 1.16}, "agreement": "The slab's 3 methods with dispersion span 0.28 eV, or 33% of r²SCAN+rVV10's value.", "zero_point_term_to_add_eV": {"r²SCAN+rVV10": 0.06}}, {"quantity": "saddle's energy from the gas", "definition": "The energy of the saddle less that of the reactants apart. It's negative where the saddle lies below the gas's level.", "eV": {"r²SCAN+rVV10": 0.82, "CCSD(T) on a cluster": 1.16, "HSE06-D3(BJ)": 0.96, "rev-vdW-DF2": 0.67, "RPBE": 0.8, "ωB97M-V on a cluster": 1.17}, "agreement": "The slab's 3 methods with dispersion agree on the sign, and span 0.29 eV, or 35% of r²SCAN+rVV10's value. RPBE, without dispersion, has the same sign as r²SCAN+rVV10.", "zero_point_term_to_add_eV": {"r²SCAN+rVV10": 0.06}}, {"quantity": "reverse barrier", "definition": "The energy of the saddle less that of the path's end.", "eV": {"r²SCAN+rVV10": 1.85, "CCSD(T) on a cluster": 2.0, "HSE06-D3(BJ)": 1.85, "rev-vdW-DF2": 1.81, "RPBE": 2.15, "ωB97M-V on a cluster": 1.92}, "agreement": "The slab's 3 methods with dispersion span 0.04 eV, or 2% of r²SCAN+rVV10's value.", "zero_point_term_to_add_eV": {"r²SCAN+rVV10": -0.16}}, {"quantity": "adsorption energy", "definition": "The energy of the path's start less that of the reactants apart. It's negative where the gas binds, before it reacts. Only places near the reacting sites were searched.", "eV": {"r²SCAN+rVV10": -0.03, "CCSD(T) on a cluster": -0.02, "HSE06-D3(BJ)": -0.02, "rev-vdW-DF2": -0.03, "RPBE": 0.02, "ωB97M-V on a cluster": 0.01}, "agreement": "The slab's 3 methods with dispersion agree on the sign, and span 0.01 eV.", "zero_point_term_to_add_eV": {"r²SCAN+rVV10": 0.01}}, {"quantity": "reaction energy", "definition": "The energy of the products apart less that of the reactants apart. It's negative where the step releases energy. The surface after was relaxed from this path's end, and may not be in its lowest form.", "eV": {"r²SCAN+rVV10": -0.93, "CCSD(T) on a cluster": -0.72, "HSE06-D3(BJ)": -0.75, "rev-vdW-DF2": -1.03, "RPBE": -1.38, "ωB97M-V on a cluster": -0.63}, "agreement": "The slab's 3 methods with dispersion agree on the sign, and span 0.28 eV, or 30% of r²SCAN+rVV10's value. RPBE, without dispersion, has the same sign as r²SCAN+rVV10.", "zero_point_term_to_add_eV": {"r²SCAN+rVV10": 0.2}}, {"quantity": "reaction energy before anything leaves", "definition": "The energy of the path's end less that of the reactants apart.", "eV": {"r²SCAN+rVV10": -1.03, "CCSD(T) on a cluster": -0.84, "HSE06-D3(BJ)": -0.89, "rev-vdW-DF2": -1.14, "RPBE": -1.35, "ωB97M-V on a cluster": -0.75}, "agreement": "The slab's 3 methods with dispersion agree on the sign, and span 0.25 eV, or 24% of r²SCAN+rVV10's value. RPBE, without dispersion, has the same sign as r²SCAN+rVV10.", "zero_point_term_to_add_eV": {"r²SCAN+rVV10": 0.22}}, {"quantity": "desorption energy of what leaves", "definition": "The energy of the products apart less that of the path's end. It includes the surface's relaxation afterwards, and no barrier to it was searched for.", "eV": {"r²SCAN+rVV10": 0.1, "CCSD(T) on a cluster": 0.12, "HSE06-D3(BJ)": 0.14, "rev-vdW-DF2": 0.11, "RPBE": -0.03, "ωB97M-V on a cluster": 0.12}, "agreement": "The slab's 3 methods with dispersion agree on the sign, and span 0.04 eV.", "zero_point_term_to_add_eV": {"r²SCAN+rVV10": -0.02}}], "rate_constants": {"about": "log₁₀ of rates in s⁻¹ over one saddle at one site, by harmonic transition-state theory. Each takes its method's energies, and r²SCAN+rVV10's quantum vibrations of the atoms that the zero-point terms cover, with those under 50 cm⁻¹ raised to that. The spread is that of the methods with dispersion. It isn't the whole error, since tunnelling, other paths, anharmonic motion and the other atoms' entropy are left out. None is given where a barrier is too low for the theory, or from a molecule that the method binds by under 3kT. They haven't been checked against measurements, and aren't rates of growth or etching.", "tables": [{"of": "From the gas over the saddle. It's for a free site and an ideal gas at 1 Torr, and holds while adsorbed molecules mostly desorb again. None is given where they would mostly fill the site.", "rates": [{"celsius": 1100, "log10_per_second": {"r²SCAN+rVV10": 2.7, "CCSD(T) on a cluster": 1.5, "HSE06-D3(BJ)": 2.2, "rev-vdW-DF2": 3.3, "RPBE": 2.8, "ωB97M-V on a cluster": 1.4}, "spread_in_decades": 1.9}, {"celsius": 1350, "log10_per_second": {"r²SCAN+rVV10": 3.2, "CCSD(T) on a cluster": 2.2, "HSE06-D3(BJ)": 2.8, "rev-vdW-DF2": 3.7, "RPBE": 3.3, "ωB97M-V on a cluster": 2.1}, "spread_in_decades": 1.6}, {"celsius": 1600, "log10_per_second": {"r²SCAN+rVV10": 3.6, "CCSD(T) on a cluster": 2.7, "HSE06-D3(BJ)": 3.2, "rev-vdW-DF2": 4.0, "RPBE": 3.7, "ωB97M-V on a cluster": 2.7}, "spread_in_decades": 1.3}]}]}, "notes": ["Where two minima follow each other on the path, the saddle between them wasn't located. They can differ in conformation or in bonding."], "states": {"about": "All of these are r²SCAN+rVV10's, unless a key names another method. An atom's number is its place in the cell, and a bonded neighbour is any atom within about 1.3 times the sum of the covalent radii, which at a saddle can be a mere contact. Energies count from the surface before the step, with any arriving gas far away. An imaginary wavenumber is from DFT's curvature along a direction that the optimiser's model gave, so its size is a lower limit. Stiff vibrations are the harmonic ones above 1300 cm⁻¹, of the atoms around the reacting bonds alone. Atoms' moments are Hirshfeld's. A slab's gap and edges are those of the whole thin slab at its k-points, surface states and underside included, so they aren't the material's own. Those points omit Γ, so they can overstate even the slab's gap, and serve only to compare states. Where a molecule has no bound empty level, its LUMO is a state of its box. The dipole is the whole cell's, and is positive where its positive end is on top.", "in_order": [{"state": "the surface before the step", "is": "a minimum", "lengths_Å": {"Si5–C120": 1.87}, "stiff_vibrations_per_cm": [1442, 1445, 3039, 3117, 3118], "bonded_neighbours_Å": {"Si5": "C120 1.87, C15 1.89, C18 1.89, C19 1.89", "C120": "H122 1.09, H123 1.09, H121 1.09, Si5 1.87"}, "bader_charges_e": {"Si5": 2.9, "C120": -0.78}, "gap_eV": {"r²SCAN+rVV10": 3.16, "HSE06-D3(BJ)": 3.76}, "band_edges_from_the_vacuum_eV": {"r²SCAN+rVV10": {"highest_filled": -6.0, "lowest_empty": -2.84}, "HSE06-D3(BJ)": {"highest_filled": -6.38, "lowest_empty": -2.62}}, "dipole_e_Å": -0.89}, {"state": "the arriving gas", "is": "an atom of H", "bonded_neighbours_Å": {"H124": "none"}, "bader_charges_e": {"H124": 0.0}, "moments_muB": {"molecule": 1.0, "H124": 1.0}}, {"state": "the path's start", "is": "a minimum", "energy_eV": -0.03, "lengths_Å": {"H124–C120": 3.15, "Si5–C120": 1.87}, "stiff_vibrations_per_cm": [1440, 1441, 3034, 3113, 3115], "bonded_neighbours_Å": {"Si5": "C120 1.87, C15 1.89, C18 1.89, C19 1.89", "C120": "H123 1.09, H121 1.09, H122 1.09, Si5 1.87", "H124": "none"}, "bader_charges_e": {"Si5": 2.9, "C120": -0.78, "H124": 0.0}, "moments_muB": {"cell": 1.0, "H124": 0.95}, "gap_eV": {"r²SCAN+rVV10": 3.15, "HSE06-D3(BJ)": 3.75}, "dipole_e_Å": -0.89}, {"state": "intermediate 1", "is": "a minimum", "energy_eV": -0.03, "lengths_Å": {"H124–C120": 3.03, "Si5–C120": 1.87}}, {"state": "the saddle", "is": "a saddle", "energy_eV": 0.82, "lengths_Å": {"H124–C120": 1.49, "Si5–C120": 2.17}, "angles_deg": {"Si5–C120–H124": 180}, "imaginary_wavenumber_per_cm": 1263, "stiff_vibrations_per_cm": [1349, 1350, 3053, 3228, 3230], "bonded_neighbours_Å": {"Si5": "C15 1.89, C19 1.89, C18 1.89, C120 2.17", "C120": "H121 1.08, H122 1.08, H123 1.08, Si5 2.17", "H124": "none"}, "bader_charges_e": {"Si5": 2.48, "C120": -0.43, "H124": -0.06}, "moments_muB": {"cell": 1.0, "H124": 0.45, "Si5": 0.22}, "gap_eV": {"r²SCAN+rVV10": 1.07, "HSE06-D3(BJ)": 1.49}, "dipole_e_Å": -1.06}, {"state": "the path's end", "is": "a minimum", "energy_eV": -1.03, "lengths_Å": {"H124–C120": 1.09, "Si5–C120": 3.96}, "bonded_neighbours_Å": {"Si5": "C18 1.88, C15 1.88, C19 1.88", "C120": "H122 1.09, H121 1.09, H124 1.09, H123 1.09", "H124": "C120 1.09"}, "bader_charges_e": {"Si5": 2.17, "C120": 0.01, "H124": 0.0}, "moments_muB": {"cell": 1.0, "Si5": 0.57}, "gap_eV": {"r²SCAN+rVV10": 1.73, "HSE06-D3(BJ)": 2.17}, "dipole_e_Å": -0.98}, {"state": "the surface after the step", "is": "a minimum", "bonded_neighbours_Å": {"Si5": "C18 1.88, C15 1.88, C19 1.88"}, "bader_charges_e": {"Si5": 2.16}, "moments_muB": {"cell": 1.0, "Si5": 0.59}, "gap_eV": {"r²SCAN+rVV10": 1.75, "HSE06-D3(BJ)": 2.18}, "band_edges_from_the_vacuum_eV": {"r²SCAN+rVV10": {"highest_filled": -5.32, "lowest_empty": -3.57}, "HSE06-D3(BJ)": {"highest_filled": -5.56, "lowest_empty": -3.38}}, "dipole_e_Å": -1.0}, {"state": "the leaving gas", "is": "a molecule of CH₄", "lengths_Å": {"H124–C120": 1.09}, "bonded_neighbours_Å": {"C120": "H122 1.09, H124 1.09, H121 1.09, H123 1.09", "H124": "C120 1.09"}, "bader_charges_e": {"C120": 0.02, "H124": -0.01}, "homo_lumo_gap_eV": {"r²SCAN+rVV10": 9.74, "HSE06-D3(BJ)": 10.18}}]}, "structures": {"about": "Positions in Å of the reacting groups and the atoms that hold them, with the vacuum along +z. The slab is periodic in its plane, so two bonded atoms may be printed a cell apart. The minima and saddles are r²SCAN+rVV10's.", "the path's start": "Si5 1.78 3.07 15.29; C15 0.89 1.54 14.64; C18 3.55 3.07 14.64; C19 0.89 4.61 14.64; C120 1.78 3.08 17.16; H121 2.28 3.96 17.56; H122 0.76 3.07 17.56; H123 2.29 2.20 17.56; H124 0.88 4.27 19.94", "the saddle": "Si5 1.78 3.07 15.27; C15 0.88 1.53 14.64; C18 3.56 3.07 14.64; C19 0.89 4.62 14.64; C120 1.77 3.08 17.44; H121 2.13 4.09 17.53; H122 0.71 2.88 17.53; H123 2.47 2.26 17.53; H124 1.77 3.08 18.93", "the path's end": "Si5 1.78 3.07 15.22; C15 0.88 1.53 14.63; C18 3.56 3.08 14.63; C19 0.88 4.62 14.63; C120 1.91 2.82 19.17; H121 2.22 3.80 18.81; H122 0.90 2.62 18.81; H123 2.58 2.06 18.78; H124 1.92 2.81 20.25"}, "run_times": ["relaxations with the learned potential PET-MAD and D3(BJ) (123 atoms): 26 s on 8 vCPUs (Intel Xeon).", "search for the step's paths with the learned potential PET-MAD and D3(BJ) (124 atoms): 975 s on 16 vCPUs (AMD EPYC).", "r²SCAN+rVV10 relaxation in our DFT code, with the learned potential PET-MAD choosing the steps, 5 runs (119 to 124 atoms): 122 to 1,183 s each on 16 vCPUs (AMD EPYC, Intel Xeon, Intel Xeon 6975P-C).", "r²SCAN+rVV10 single point in our DFT code, with a search for lower electronic states, 9 runs (119 to 124 atoms): 111 to 493 s each on 16 vCPUs (AMD EPYC, Intel Xeon).", "r²SCAN+rVV10 relaxation of a molecule in our DFT code, with the learned potential PET-MAD choosing the steps, 2 runs (1 to 5 atoms): 35 to 59 s each on 8 vCPUs (AMD EPYC, Intel Xeon).", "r²SCAN+rVV10 single point of a molecule in our DFT code, with a search for lower electronic states, 2 runs (1 to 5 atoms): 34 to 55 s each on 8 vCPUs (AMD EPYC, Intel Xeon).", "r²SCAN+rVV10 search for saddles and their ends in our DFT code, with the learned potential PET-MAD choosing the steps (124 atoms): 2,261 s on 16 vCPUs (AMD EPYC).", "rev-vdW-DF2 single point of a molecule in our DFT code, with a search for lower electronic states, 2 runs (1 to 5 atoms): 10 to 56 s each on 8 vCPUs (AMD EPYC, Intel Xeon).", "RPBE single point of a molecule in our DFT code, with a search for lower electronic states, 2 runs (1 to 5 atoms): 7 to 43 s each on 8 vCPUs (AMD EPYC, Intel Xeon).", "HSE06-D3(BJ) single point of a molecule in our DFT code, with a search for lower electronic states, 2 runs (1 to 5 atoms): 8 to 57 s each on 8 vCPUs (AMD EPYC, Intel Xeon).", "rev-vdW-DF2 single point in our DFT code, with a search for lower electronic states (123 atoms): 86 s on 16 vCPUs (AMD EPYC).", "RPBE single point in our DFT code, with a search for lower electronic states (123 atoms): 44 s on 16 vCPUs (AMD EPYC).", "HSE06-D3(BJ) single point in our DFT code, with a search for lower electronic states (123 atoms): 594 s on 16 vCPUs (Intel Xeon).", "rev-vdW-DF2 single points on 4 structures in our DFT code, with a search for lower electronic states (124 atoms): 246 s on 16 vCPUs (AMD EPYC).", "RPBE single points on 4 structures in our DFT code, with a search for lower electronic states (124 atoms): 308 s on 16 vCPUs (AMD EPYC).", "HSE06-D3(BJ) single points on 4 structures in our DFT code, with a search for lower electronic states (124 atoms): 1,202 s on 16 vCPUs (AMD EPYC).", "r²SCAN+rVV10 force constants by finite differences in our DFT code, 5 runs (119 to 124 atoms): 375 to 2,806 s each on 16 vCPUs (AMD EPYC, Intel Xeon).", "r²SCAN+rVV10 force constants by finite differences in our DFT code, 2 runs (1 to 5 atoms): 24 to 146 s each on 8 vCPUs (AMD EPYC, Intel Xeon).", "single points of a molecule or a capped cluster in HSE06-D3(BJ), ωB97M-V, r²SCAN+rVV10, in a triple-zeta basis, in our DFT code, 7 runs (1 to 18 atoms): 3 to 30 s each on 8 vCPUs (AMD EPYC, Intel Xeon).", "CCSD(T) of a molecule or a capped cluster in a triple-zeta basis, with MP2 in a quadruple-zeta one, in our DFT code, 7 runs (1 to 18 atoms): 2 to 600 s each on 8 vCPUs (AMD EPYC, Intel Xeon)."]}